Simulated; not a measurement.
{"formula": "MnPtCuGa", "space_group": "F-43m", "property": "optical response and colour of a metal", "method": {"name": "r²SCAN", "program": "dft", "known_error": "In our tests on 21 metals, its reflectance near 633 nm missed the measured one by 4 percentage points in the median, but by 19 to 28 in copper, TiN and AuAl₂, and in an earlier test by 38 in VN."}, "notes": ["The spectrum is that of independent particles, without local fields or spin–orbit coupling. The free electrons' damping isn't calculated, but taken as 0.1 eV. The transitions between bands are smeared by 0.1 eV, and their lifetimes, which would smooth peaks and dips, are left out.", "A reflectance is a flat surface's at normal incidence, and the colour is that of its mirror reflection in daylight. They and ε are means over polarisations. The film is free-standing and has that mean ε, and the sunlight is AM1.5G. The sphere is far smaller than the wavelength, and a value for a range is a mean over photon energy. The dip is the lowest clear local minimum from 390 to 750 nm, and its place is only rough.", "r²SCAN puts the filled d bands of Cu too high, so any transitions from them begin too low, in a true metal by some tenths of an eV. These are the figures of the magnetic order that is given, and can change much with that order. The plasma energy and colour can be far off if the moments are false.", "The lowest plasmon is taken as the first energy at which ε₁ rises through zero with an ε₂ under 2, or under 5 if that zero is sharp. The strongest peak of energy loss can lie far higher. Over 8 eV ε₁ often grazes zero, so the plasmon can be many eV wide, and another zero could have counted. Its energy hasn't been tested against measurement.", "The remaining notes are on the crystal's structure and ground state.", "r²SCAN can give a metal moments that are too large, or that the real one lacks, and can choose the wrong order."], "structure": {"cell": {"a": 6.071}, "sites": [["Mn", "4a", 0, 0, 0], ["Pt", "4c", 0.25, 0.25, 0.25], ["Cu", "4d", 0.75, 0.75, 0.75], ["Ga", "4b", 0.5, 0.5, 0.5]], "relaxed_in": "r²SCAN", "starting_structure": "a calculated one from the Open Quantum Materials Database"}, "values": {"unscreened_plasma_energy_of_free_electrons_eV": 6.99, "lowest_plasmon_eV": 14.35, "interband_onset_eV": null, "reflectance_percent": {"450 nm": 35, "550 nm": 48, "633 nm": 50, "650 nm": 52}, "permittivity_at_633_nm": {"ε1": -3.3, "ε2": 10}, "dip_in_reflectance": {"wavelength_nm": 460, "reflectance_percent": 35}, "interband_ε2": {"0.5 eV": 59, "0.75 eV": 16, "1 eV": 5.1, "1.25 eV": 5.0, "1.5 eV": 12, "2 eV": 9.6, "3 eV": 11, "5 eV": 9.7}, "plasmonic_quality_−ε1/ε2_at_633_nm": 0.33, "colour_CIELAB": {"L*": 74, "a*": -1, "b*": 11, "C*": 11}, "sunlight_absorbed_by_an_opaque_piece_percent": 36, "daylight_through_a_10_nm_film_percent": 40, "absorption_of_a_small_sphere_in_water_um2_per_um3": {"400 to 700 nm": 23, "700 to 1350 nm": 6.5}, "mean_interband_ε2_from_800_to_2500_nm": 15}, "ground_state": {"method": "r²SCAN", "program": "dft", "energy_above_hull_meV_per_atom": 54, "magnetic_order": "ferromagnetic"}, "notes_on_the_results": {"notes": ["The mean ε₁ first rises through zero at 2.57 eV, but with an ε₂ of 8.2 that is too damped to count as a plasmon. The lowest zero that is sharp, or has little loss, is the plasmon at 14.35 eV.", "Up to 8 eV, the mean ε₂ of the transitions between bands has local peaks of 13 at 1.5 eV and 11 at 4.7 eV. It is already over 1 at 0.3 eV, the lowest energy that is looked at, so no onset is given. A clear window, in which it stays under 1 just above the plasmon, is looked for only where the plasmon lies under 5 eV.", "Between 0.5 and 5 eV, a small sphere of it in water absorbs with its most prominent peak at 2.52 eV, where its cross-section for each volume is 28 μm² per μm³ and ε is −0.55 + 8.4i. By 5 eV that cross-section has risen further, to 50. The sphere's plasmon needs ε₁ near −3.5 and a small ε₂."]}, "run_times": {"this_property": ["r²SCAN single point with independent-particle optics (4 atoms, 16×16×16 k-mesh, 65 bands, k·p interpolation between the k-points, spin-polarised): 1.8 min on 4 vCPUs (AMD EPYC)."]}}